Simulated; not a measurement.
{"material": "amorphous GeSe", "nominal_atomic_percent": {"Ge": 50.0, "Se": 50.0}, "how_its_cells_were_made": "A learned potential (a NEP) cooled 6 melts of about 100 atoms (starting temperature 1200 K) at 0.7 K/ps, under 0.3 GPa, and another, PET-MAD, annealed them. VASP, in r²SCAN+rVV10 without spin, then relaxed each glass's atoms and volume at 0 K. The melts were cooled under a load, which was chosen to bring six trial glasses near their measured densities. So fast a quench leaves more disorder than a real glass has, and the composition may really crystallise or unmix.", "cells": 6, "density": {"method": "The volume that VASP's r²SCAN+rVV10 gave after the learned potential's quench.", "known_error": "It was about 4% under the measured density in 32 chalcogenide glasses and films.", "g_per_cm3": 4.78}, "thermal_conductivity": {"method": "Calculated by the harmonic theory of Allen and Feldman, in r²SCAN+rVV10 without spin, by our plane-wave PAW DFT code. That relaxed each cell's atoms again at its volume, to 0.003 eV/Å, and found its force constants by perturbation theory, at 300 eV and Γ. They were interpolated to 4×4×4 wavevectors, with the long-ranged forces of the Born charges. Those forces are left out in cells 2 and 5, and the levels there are smeared by 0.05 eV. A mode's diffusivity sums its couplings to the others by the heat flux, and we gave that sum's delta function a Gaussian's standard deviation of 0.41 to 0.43 meV, which is four spacings of the lower half of the modes. The modes have Bose–Einstein statistics, and the structure is frozen at every temperature. Anharmonicity, the long free paths of sound waves, any electrons' heat and a film's interfaces are left out.", "known_error": "It usually reads low, and it failed its check on changes. For about 35 chalcogenide glasses and films at room temperature, it gave a median of about 0.75 of the measured value, and 0.6 to 1.15 for eight in ten. Most bulk selenides read about 0.7, as did Ge₂Sb₂Te₅, the best-measured film, while one laboratory's films and two Te-rich glasses mostly read high. It followed the changes among bulk Ge–Ga–Se glasses, but among like tellurides it did worse than assuming none. Other temperatures are unchecked, and many such glasses soften or crystallise below 600 K.", "numerical_tests": "In tests on about ten chalcogenide cells, another k-point moved the value at 300 K by up to 4%, and the recommended 500 eV by about 1% at most. Leaving out the Born charges' forces lowered it by 2 to 6%. VASP's force constants, with our own sum, gave 7% more in one cell. Twice the atoms moved GeSe₂'s by −1 ± 3%.", "at_300_k_w_per_m_k": 0.205, "its_standard_error_over_the_cells": 0.004, "by_cell_at_300_k_w_per_m_k": {"1": 0.212, "2": 0.205, "3": 0.2, "4": 0.207, "5": 0.217, "6": 0.192}, "thermal_diffusivity_at_300_k_mm2_per_s": 0.137, "by_temperature_w_per_m_k": {"100 K": 0.181, "150 K": 0.195, "200 K": 0.201, "250 K": 0.204, "300 K": 0.205, "400 K": 0.207, "500 K": 0.208, "600 K": 0.208}, "notes_on_the_results": {"cautions": ["Cell 5: Its response to a field was very uneven, or off by over 10% by the program's estimate, so it was run again without the field."]}}, "minimum_thermal_conductivity": {"method": "Cahill and Pohl's formula, for comparison, with the speeds of sound from Voigt's averages of VASP's r²SCAN+rVV10 elastic constants. For those a learned potential proposed how the ions follow a strain.", "known_error": "It reads high. For about 35 chalcogenides, the value at 300 K was a median 1.3 times the measured one, and 1.1 to 2.1 for eight in ten. Such cells' Young's moduli average about 14% under the measured ones, so the speeds are probably a little low.", "longitudinal_and_transverse_speeds_km_per_s": [2.85, 1.58], "at_300_k_w_per_m_k": 0.37, "at_high_temperature_w_per_m_k": 0.38}, "thermodynamics": {"method": "Our harmonic sums over the same r²SCAN+rVV10 modes of our DFT code, at constant volume.", "known_error": "They weren't checked against measurements. They leave out anharmonicity, expansion, the glass transition and the configurational entropy.", "heat_capacity_j_per_g_k": {"100 K": 0.229, "150 K": 0.274, "200 K": 0.295, "250 K": 0.307, "300 K": 0.313, "400 K": 0.32, "500 K": 0.323, "600 K": 0.325}, "vibrational_entropy_at_300_k_j_per_k_and_mole_of_atoms": 39.8, "zero_point_energy_mev_per_atom": 26.7}, "vibrations": {"method": "Our sums over the same harmonic r²SCAN+rVV10 modes and Allen–Feldman diffusivities of our DFT code, with the cells pooled. A participation ratio is 1 where all atoms share a mode's energy equally.", "known_error": "They weren't checked against measurements. In four cells of various glasses, VASP's wavenumbers agreed within about 5 cm⁻¹ (root mean square). So small a cell describes the lowest band poorly, and overstates a localised mode's participation ratio.", "columns": ["per cent of the modes", "their mean diffusivity in mm²/s", "per cent of the conductivity at 300 K", "their mean participation ratio at Γ", "per cent of the infrared intensity at Γ, by the Born charges of cells 1, 3, 4 and 6"], "by_wavenumber_per_cm": {"0 to 20": [1.1, 0.713, 6.3, 0.23, 0.1], "20 to 40": [6.1, 0.363, 17.0, 0.46, 1.6], "40 to 60": [9.7, 0.267, 19.8, 0.48, 3.2], "60 to 80": [11.3, 0.212, 18.1, 0.5, 3.9], "80 to 100": [11.1, 0.162, 13.5, 0.5, 5.8], "100 to 120": [8.5, 0.121, 7.7, 0.43, 5.5], "120 to 140": [4.9, 0.074, 2.7, 0.29, 4.9], "140 to 160": [5.1, 0.069, 2.6, 0.24, 8.8], "160 to 180": [6.7, 0.066, 3.2, 0.26, 14.7], "180 to 200": [7.0, 0.062, 3.1, 0.25, 12.9], "200 to 220": [6.9, 0.047, 2.3, 0.24, 9.7], "220 to 240": [5.9, 0.039, 1.6, 0.2, 9.4], "240 to 260": [5.7, 0.028, 1.1, 0.17, 5.9], "260 to 280": [5.5, 0.023, 0.9, 0.13, 7.7], "280 to 300": [3.6, 0.011, 0.3, 0.08, 4.3], "300 to 320": [1.1, 0.003, 0.0, 0.04, 1.6]}}, "dielectric_response": {"method": "Perturbation theory in r²SCAN+rVV10 by our DFT code, on one shifted k-point, with the ions' part from the harmonic modes at Γ. One soft mode can dominate that part in a cell, so these are medians over cells 1, 3, 4 and 6.", "known_error": "These weren't checked against measurements, and defect levels in a quenched cell's gap can inflate them. In 99 chalcogenide cells the electronic constant was a median 6% above that of a method in VASP, and the static one 9%. In cells 1, 3, 4 and 6, the program warned that the k-points may be too few for this response.", "electronic_dielectric_constant": 12.0, "static_dielectric_constant": 21.4, "mean_born_charges_e": {"Ge": 2.01, "Se": -2.01}}, "run_times": ["melt and quench on a learned NEP in LAMMPS, and an anneal on PET-MAD-S 1.6, 6 runs (100 atoms): 1,420 to 1,456 s each on 4 vCPUs (AMD EPYC).", "r²SCAN+rVV10 relaxation, perturbation theory with a field and Allen–Feldman sums in our DFT code, 5 runs (100 atoms): 887 to 1,107 s each on 16 vCPUs (AMD EPYC).", "r²SCAN+rVV10 relaxation, perturbation theory and Allen–Feldman sums in our DFT code, 2 runs (100 atoms): 877 to 958 s each on 16 vCPUs (AMD EPYC)."]}